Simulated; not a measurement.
{"formula": "Bi4O4Se3", "space_group": "Amm2", "property": "surface energy and band edges", "of": {"face": "(0 0 1)", "terminations": ["half a plane of Se, with Bi at 1.97 Å beneath it as cut", "half a plane of Se, with Se at 0.73 Å beneath it as cut"]}, "method": {"name": "r²SCAN on a slab", "program": "dft"}, "notes": ["The cut leaves half of one plane on each side, and a face that ends in a whole plane can have very different values.", "The cut breaks 18.3 Bi–Se (3.10 to 3.34 Å) and 3.0 Se–Se (3.06 Å) bonds per nm², for the two new faces together.", "The slab's two sides differ, so its energy and stress are their means, and any pair of numbers is in the order of the terminations.", "The slab is bare and stoichiometric. A learned potential (PET-OMat) chose its cut.", "The values leave out spin–orbit coupling.", "The remaining notes are on the crystal's structure and ground state.", "The ground state's two gaps alone don't show whether spin–orbit coupling has inverted the bands.", "Without spin–orbit coupling, the gap in r²SCAN of a compound of Pb, Bi or Po can be far wider than the real one, as it is in PbTe and Bi₂Te₃.", "With spin–orbit coupling a gap in r²SCAN is usually too narrow, unless the bands are inverted, so it needn't be nearer the real one than the gap without."], "caution": "Some of these results are doubtful; see the notes after them.", "values": {"mean_surface_energy_J_per_m2": null, "ionisation_energy_eV": null, "electron_affinity_eV": null}, "structure": {"cell": {"a": 8.379, "b": 3.923, "c": 13.282}, "sites": [["Bi", "2a", 0, 0, 0], ["Bi", "2b", 0.5, 0, 0.0165], ["Bi", "4c", 0.2324, 0, 0.6879], ["O", "2a", 0, 0, 0.5824], ["O", "2b", 0.5, 0, 0.612], ["O", "4c", 0.2402, 0, 0.0848], ["Se", "2a", 0, 0, 0.2969], ["Se", "4c", 0.3542, 0, 0.3516]], "relaxed_in": "r²SCAN", "starting_structure": "a calculated one, made by putting other elements into a structure from the Materials Project or the Crystallography Open Database and relaxing it with the learned potential PET-OMat", "slab": {"atoms": 66, "thickness_A": 19.9, "surface_cell": {"a": 7.85, "b": 9.25, "gamma": 64.9}}}, "ground_state": {"method": "r²SCAN", "program": "dft", "energy_above_hull_meV_per_atom": 49, "magnetic_order": "none"}, "notes_on_the_results": {"notes": ["As cut, the slab seems to have an electric field inside, from a polar cut or from charge that passes between its sides, and it wasn't relaxed. Another termination of this face needn't have one. Such a field tilts a slab's levels, and makes its energy depend on its thickness. So its figures are unreliable, and none is given as a value."], "on_the_method": {"known_error": "None applies, since it gives no value."}}, "run_times": {"this_property": ["The learned potential PET-OMat, first guess at the structure, which DFT may not use (11 atoms): 10 s on 4 vCPUs (AMD EPYC).", "The learned potential PET-OMat, screening and relaxations of candidate slabs, 5 runs (at most 128 atoms): from 65 s (1 face) to 5.3 min (13 faces) on 16 vCPUs (AMD EPYC), summing to 10 min.", "r²SCAN single point, 34 runs: from 13 s (22 atoms, 120 k-points) to 5.8 min (110 atoms, 28 k-points, cell with vacuum) on 16 vCPUs (AMD EPYC), summing to 50 min.", "r²SCAN single point, 7 runs: from 35 s (11 atoms, 320 k-points) to 72 s (11 atoms, 208 k-points) on 4 vCPUs, summing to 5.5 min.", "r²SCAN relaxation in a fixed cell, 7 runs (cell with vacuum): from 39 s (22 atoms, 18 k-points, 8 steps) to 8.4 min (110 atoms, 6 k-points, 13 steps) on 16 vCPUs (AMD EPYC), summing to 17 min.", "r²SCAN single point with band energies, 3 runs (cell with vacuum): from 62 s (33 atoms, 24 k-points, bands at 24 k-points) to 6.3 min (110 atoms, 12 k-points, bands at 17 k-points) on 16 vCPUs (AMD EPYC), summing to 8.5 min.", "r²SCAN single point with band energies, 2 runs (11 atoms, bands at 1 k-point): 23 s (96 k-points) and 25 s (80 k-points) on 4 vCPUs (AMD EPYC).", "HSE06 single point with band energies (11 atoms, 80 k-points, bands at 5 k-points): 1.8 min on 16 vCPUs (AMD EPYC).", "HSE06 single point, 2 runs (22 atoms, 10 k-points, cell with vacuum): 10 to 12 min each on 16 vCPUs (AMD EPYC).", "Together these used 30 vCPU-hours.", "These runs were for 11 cuts of its faces together."]}}